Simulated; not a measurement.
{"formula": "Li2AgPdF6", "space_group": "P1", "property": "band gap", "method": {"name": "HSE06, without phonons or spin–orbit coupling", "program": "dft", "known_error": "In our one test on a magnet of a 4d or 5d metal HSE06's gap was about 2 eV wider than the measured one, and in 44 magnetic insulators of 3d metals it missed by 0.7 eV on average."}, "notes": ["Whether the gap is direct is judged in the zone of the magnetic cell, which is twice as large as the crystal's primitive cell and folds its bands.", "The remaining notes are on the crystal's structure and ground state.", "r²SCAN can choose the wrong magnetic order, or give one to a crystal that really has none."], "caution": "The crystal's structure or ground state is in some doubt; see the notes after the results.", "structure": {"cell": {"a": 5.215, "b": 5.359, "c": 5.6, "alpha": 90.45, "beta": 65.09, "gamma": 62.92}, "sites": [["Li", "1a", 0, 0, 0], ["Li", "1a", 0.0119, 0.4227, 0.4681], ["Ag", "1a", 0.4573, 0.2436, 0.8289], ["Pd", "1a", 0.4427, 0.747, 0.359], ["F", "1a", 0.2476, 0.5363, 0.5814], ["F", "1a", 0.2642, 0.7035, 0.1232], ["F", "1a", 0.6043, 0.9868, 0.1481], ["F", "1a", 0.6081, 0.7782, 0.6086], ["F", "1a", 0.9325, 0.3371, 0.1776], ["F", "1a", 1.0006, 0.1394, 0.663]], "relaxed_in": "r²SCAN", "starting_structure": "a calculated one from the Alexandria database"}, "values": {"band_gap_eV": 2.28, "gap_type": "indirect", "least_direct_gap_eV": 2.38, "sizes_of_the_largest_moments_within_atomic_spheres_μB": {"Pd": 0.62, "F": 0.11}}, "ground_state": {"method": "r²SCAN", "program": "dft", "energy_above_hull_meV_per_atom": 47, "band_gap_eV": 0.88, "magnetic_order": "antiferromagnetic", "kind_of_order_is_decided_in_this_method": false}, "notes_on_the_results": {"notes": ["The remaining notes are on the crystal's structure and ground state.", "The magnetic order is undecided, since the lowest states are too close to rank with confidence.", "The gap depends on the order: in r²SCAN and on the same k-points, another state, with a net moment of 1.0 μB per formula unit, has a gap that is 0.06 eV narrower."]}, "run_times": {"this_property": ["HSE06 single point with band energies (20 atoms, 36 k-points, bands at 7 k-points, spin-polarised): 85 s on 16 vCPUs (Intel Xeon)."]}}